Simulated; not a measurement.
{"formula": "Cd3As2", "space_group": "I4_1/acd", "property": "relaxed structure and ground state", "method": {"name": "r²SCAN", "program": "VASP 6.6.1", "in_general": "The crystal is relaxed with density functional theory in VASP, a plane-wave PAW code, using r²SCAN, a meta-GGA functional, with spin. DFT starts from a learned potential's guess (PET-MAD or PET-OMat) where that lies near the starting structure, and from the starting structure too where the guess goes far. A few collinear magnetic orders are tried wherever a moment survives, and the relaxation keeps the starting symmetry unless such an order lowers it. All this is at 0 K, for perfectly ordered crystals, without zero-point energy, spin–orbit coupling, a Hubbard U or long-range dispersion forces. VASP gives the energies, forces and stresses, and our own optimiser moves the atoms and the cell, with the stress corrected for the finite cutoff."}, "structure": {"origin_choice": 2, "cell": {"a": 12.722, "c": 25.621}, "sites": [["Cd", "32g", 0.1068, 0.1397, 0.3224], ["Cd", "32g", 0.1188, 0.1046, 0.0626], ["Cd", "32g", 0.1192, 0.1094, 0.6973], ["As", "16d", 0, 0.25, 0.2497], ["As", "16e", 0.2395, 0, 0.25], ["As", "32g", 0.0074, 0.0035, 0.6269]], "relaxed_in": "r²SCAN", "starting_structure": "a measured one from the Crystallography Open Database", "before_relaxation": {"space_group": "I4_1/acd", "origin_choice": 2, "cell": {"a": 12.633, "c": 25.427}, "sites": [["Cd", "32g", 0.1078, 0.1383, 0.3225], ["Cd", "32g", 0.1188, 0.1061, 0.0625], ["Cd", "32g", 0.1196, 0.1105, 0.6975], ["As", "16d", 0, 0.25, 0.2507], ["As", "16e", 0.2392, 0, 0.25], ["As", "32g", 0.0079, 0.004, 0.6268]]}}, "values": {"volume_Å3_per_atom": 25.92, "density_g_per_cm3": 6.24, "formation_energy_eV_per_atom": -0.186, "cohesive_energy_eV_per_atom": 1.97, "band_gap_eV": 0.0, "magnetic_order": "none"}, "measured": ["Measured at 100 K: a = 12.633 Å and c = 25.427 Å (Ali et al., Inorganic Chemistry, 2014; COD 4337945). The relaxed volume is 2.2% larger. In the measured cell, the relaxed fractional coordinates put every atom within 0.03 Å of its measured place."], "notes_on_the_results": {"notes": ["Relaxed Cd₃As₂: space group I4_1/acd, 80 atoms in the primitive cell, 25.92 Å³ per atom, 6.24 g/cm³", "Neighbours: Cd1 has 4 As (2 at 2.67, 1 at 2.70 and 1 at 3.07 Å) [CdAs₄ tetrahedron, uneven bonds, angles 99 to 117°]. Cd2 has 4 As at 2.61 to 2.97 Å and 3 Cd (1 at 3.23, 1 at 3.33 and 1 at 3.39 Å) [CdAs₄ tetrahedron, uneven bonds, angles 99 to 123°]. Cd3 has 4 As at 2.64 to 3.02 Å and 2 Cd at 3.33 and 3.39 Å [CdAs₄ tetrahedron, uneven bonds, angles 98 to 118°]. As1 has 6 Cd (4 at 2.70 and 2 at 2.87 Å). As2 has 6 Cd (2 at 2.61, 2 at 2.64 and 2 at 3.07 Å). As3 has 6 Cd at 2.64 to 3.02 Å.", "Formation energy: −0.186 eV per atom, from hcp Cd (space group P6_3/mmc) and black As (space group Cmce, not its usual form).", "Cohesive energy: 1.97 eV per atom, from free atoms. The elements' own are Cd 1.07, As 2.86.", "Magnetism: no moments. No lower state came from starting with parallel spins.", "Band gap (r²SCAN): none, or under 0.05 eV, as the valence and conduction bands touch or nearly do. The density of states at the Fermi level, averaged over about 0.1 eV, is under 0.02 per eV per atom."]}, "run_times": {"this_calculation": ["The learned potential PET-MAD, first guess at the structure, which DFT may not use (80 atoms): 16 s on 4 vCPUs (AMD EPYC).", "VASP, r²SCAN single point, 3 runs (80 atoms, light settings): from 47 min (16 k-points) to 1.9 h (16 k-points, spin-polarised) on 16 vCPUs, summing to 4.1 h.", "VASP, r²SCAN single point (80 atoms, 32 k-points): 82 min on 32 vCPUs (Intel Xeon).", "The learned potential PET-OMat, finite-difference Hessian to precondition DFT's relaxation (80 atoms): 14 s on 4 vCPUs (AMD EPYC).", "VASP, r²SCAN relaxation (80 atoms, 16 k-points, 4 steps): 2.8 h on 32 vCPUs (Intel Xeon).", "VASP, r²SCAN single point with band energies (80 atoms, 3×3×3 k-mesh, bands at 34 k-points): 2.3 h on 32 vCPUs (Intel Xeon).", "Together these used 272 vCPU-hours."]}}